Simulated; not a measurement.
{"formula": "Na2TbPuTe4", "space_group": "P2/m", "property": "effective masses", "method": {"name": "r²SCAN+rVV10 without spin–orbit coupling or phonons, as the bare bands' conductivity masses, averaged over each edge's carriers at 300 K", "program": "Our DFT code and BoltzTraP2 26.3.1", "known_error": "We have no test on magnets or on bands as narrow as its electrons', whose masses depend strongly on the functional, and whose real carriers often hop as small polarons."}, "notes": ["A carrier's mass is the harmonic mean over directions.", "The distance to the next band is the least at one k-point, among the states within 0.1 eV of the edge.", "Real 4f levels, which are left out, can lie within the gap, and then take the place of a band edge.", "The moments are held in their order, which a real crystal may have lost at 300 K. Another order, even of nearly the same energy, can halve or double a heavy mass.", "In reality an actinide's 5f bands are much changed by spin–orbit coupling and by correlation, which are left out, so the figures for any edge that is made of them are only a rough guide.", "The remaining notes are on the crystal's structure and ground state.", "Tb is calculated as trivalent, with its 4f electrons held in the core, so their moment and levels are left out. Its PAW file is pslibrary's, regenerated with an added f projector that was set by agreement with VASP.", "A partly filled 5f shell has several states in r²SCAN, and a calculation can end in one that is up to 0.1 eV per atom above the lowest, with another gap and another ranking of the magnetic orders.", "Spin–orbit coupling, which is left out, splits the 5f bands of plutonium, and may change the band gap markedly.", "With moments on an open 5f shell, the gap in r²SCAN+rVV10 was typically one to two thirds of HSE06's in our tests, both without spin–orbit coupling, which may narrow them.", "r²SCAN+rVV10 can choose the wrong magnetic order, or give one to a crystal that really has none."], "caution": "Some of these results are doubtful; see the notes after them.", "values": {"electron_mass_mₑ": 9.1, "electron_masses_by_direction_mₑ": {"along b": 5.2, "at 5° from a": 12, "at 5° from the normal to the ab plane": 19}, "electron_density_of_states_mass_mₑ": 12, "effective_density_of_conduction_states_at_300_K_per_cm3": 9.9e+20, "distance_to_the_next_conduction_band_of_its_spin_eV": 0.01, "hole_mass_mₑ": 0.58, "hole_masses_by_direction_mₑ": {"at 2° from a": 0.28, "along b": 0.84, "at 2° from the normal to the ab plane": 2.4}, "hole_density_of_states_mass_mₑ": 0.71, "effective_density_of_valence_states_at_300_K_per_cm3": 1.5e+19, "distance_to_the_next_valence_band_of_its_spin_eV": 0.12}, "structure": {"cell": {"a": 7.751, "b": 4.447, "c": 7.818, "beta": 109.15}, "sites": [["Na", "1a", 0, 0, 0], ["Na", "1e", 0.5, 0.5, 0], ["Tb", "1f", 0, 0.5, 0.5], ["Pu", "1g", 0.5, 0, 0.5], ["Te", "2m", 0.2411, 0, 0.7371], ["Te", "2n", 0.2492, 0.5, 0.2614]], "relaxed_in": "r²SCAN+rVV10", "starting_structure": "a calculated one from the Alexandria database"}, "ground_state": {"method": "r²SCAN+rVV10", "program": "our DFT code", "energy_above_hull_meV_per_atom": 0, "magnetic_order_without_4f_moments": "antiferromagnetic"}, "notes_on_the_results": {"notes": ["HSE06 puts a band edge in another valley, so the masses may differ from these.", "The gap of these bands, 0.72 eV, is well under HSE06's, 1.75, so a light band's mass is probably too light.", "The magnetic cell is twice as large as the crystal's primitive cell. That folds the bands, so the next band can be the same one, brought from another wavevector.", "The remaining notes are on the crystal's structure and ground state.", "The ground state's moments on plutonium are the spins alone, without the orbital moments that spin–orbit coupling brings. The real moments on plutonium, and their order, may be quite different, or they may vanish."]}, "run_times": {"this_property": ["Our DFT code, r²SCAN+rVV10 single point with band energies, 7 runs (16 atoms, 144 k-points, spin-polarised): from 88 s (bands at 1 k-point) to 9.6 min (bands at 320 k-points) on 16 vCPUs, summing to 34 min.", "BoltzTraP2, band interpolation and Boltzmann transport (16 atoms, 12 bands, 721 irreducible k-points): 25 s on 4 vCPUs (AMD EPYC).", "Together these used 9.2 vCPU-hours."]}}